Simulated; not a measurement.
{"material": "amorphous Al₈₈Zr₁₂ oxide", "family": "amorphous high-κ oxides", "design": {"base": "Al", "second": "Zr", "second_percent": 12, "third": null, "third_percent": 0, "fourth": null, "fourth_percent": 0, "nitrogen": 0}, "nominal_atomic_percent": {"Al": 34.38, "O": 60.94, "Zr": 4.69}, "method": "One cell of this glass, which learned potentials quenched from the melt and DFT then relaxed. One cell's values scatter about the glass's. Springs kept the hot anions from pairing. So fast a quench leaves more disorder than a real glass has, and the composition may really crystallise or unmix. VASP then calculated the cells in r²SCAN+rVV10 at one k-point, without spin. A cell counts as relaxed if no force is over 0.15 eV/Å. A learned potential proposes how the ions follow a strain or a field, and directions in which it slides are pinned. That can leave one cell's modulus a fifth too high. The moduli are Voigt's averages, an upper bound. Neighbours are counted within 1.32 times the cation's usual distance to its three nearest anions, and their means are over the cations. The mean bond length averages each kind of bond's median. The formation energy is from the elements' crystals and molecules, whose runs had their own cutoff and k-meshes, with no correction. The electrons' responses are plain r²SCAN's. The spectrum is of independent electrons on a finer mesh, with the empty bands raised by HSE06's shift. Tauc's line is fitted where α is 30,000 to 200,000 per cm, and no gap is given where it ends well below the cells' lowest transitions. The index is at 633 nm, from ε∞ in a finite field, with that spectrum's dispersion.", "check_against_measurements": {"summary": "Against measurements on dense films and bulk glasses of oxides and oxynitrides, this method's mean error, and its root-mean-square error in a change, were: density 1% low and 5% (45 cases); Young's modulus 18% low and 21% (29 cases); index 1% high and 3% (34 cases); dielectric constant κ 3% low and 37% (76 cases); Tauc gap 13% low and 23% (31 cases, and 1 with no value). Over amorphous materials of all sorts, they were 1% high and 2% for 50 bond lengths, and 1% high and 13% for 53 coordination numbers. No formation energy or thermal conductivity was compared.", "properties": {"density": {"bar": "met", "least_change_taken_as_resolved": "12%"}, "Young's modulus": {"bar": "missed, with an error in a change of 21% (23% among films), against a bar of 11% and 64% for predicting no change", "least_change_taken_as_resolved": "26%"}, "refractive index": {"bar": "missed, with an error in a change of 4.1% among films, against a bar of 3.5% and 19% for predicting no change", "least_change_taken_as_resolved": "7%"}, "dielectric constant κ": {"bar": "missed, with an error in a change of 37% (45% among films), against a bar of 15% and 90% for predicting no change", "least_change_taken_as_resolved": "57%"}, "Tauc gap": {"bar": "missed, with an error in a change of 23%, against a bar of 9% and 39% for predicting no change", "least_change_taken_as_resolved": "26%"}, "mean bond length": {"bar": "missed, with an error in a change of 2.7% among films, against a bar of 2% and 22% for predicting no change", "least_change_taken_as_resolved": "4%"}, "mean coordination number": {"bar": "missed, with an error in a change of 13% (15% among films), against a bar of 10% and 69% for predicting no change", "least_change_taken_as_resolved": "17%"}}}, "atoms_in_the_cell": {"Al": 34, "O": 61, "Zr": 5}, "density_g_per_cm3": 3.591, "youngs_modulus_gpa": 155.807, "mean_coordination": 4.974, "mean_bond_length_angstrom": 1.871, "formation_energy_ev_per_atom": -3.292, "static_dielectric_constant": 10.472, "refractive_index": 1.763, "tauc_gap_ev": 5.495, "bulk_modulus_gpa": 134.493, "shear_modulus_gpa": 59.609, "electronic_dielectric_constant": 3.05, "hse06_gap_between_levels_at_gamma_ev": 5.435, "failures": [], "structure_from_the_learned_potential": {"cubic_cell_side_angstrom": 10.286, "positions_angstrom": {"Al": [[3.35, 9.767, 0.041], [2.211, 7.372, 0.258], [5.746, 2.996, 7.423], [7.631, 8.221, 7.032], [8.413, 4.354, 9.212], [5.286, 7.362, 1.52], [1.108, 4.762, 5.154], [1.125, 2.29, 4.236], [0.751, 6.87, 2.694], [5.818, 6.655, 4.736], [0.912, 8.581, 8.059], [8.569, 6.096, 1.641], [8.572, 0.984, 3.401], [1.925, 4.697, 1.183], [7.162, 3.943, 3.792], [8.509, 6.541, 4.673], [9.241, 0.523, 8.906], [7.076, 6.957, 9.759], [3.363, 5.814, 3.71], [5.015, 7.605, 7.687], [7.291, 8.856, 2.853], [4.577, 1.855, 9.569], [4.093, 2.709, 4.517], [6.094, 10.097, 8.674], [3.777, 5.037, 6.583], [4.279, 5.084, 9.689], [9.45, 6.348, 7.229], [6.564, 0.615, 5.693], [1.428, 2.046, 10.118], [1.742, 8.175, 4.887], [1.227, 5.08, 8.383], [4.818, 3.154, 1.879], [7.426, 1.912, 0.438], [0.935, 2.258, 7.418]], "O": [[4.569, 3.497, 6.166], [1.371, 3.262, 8.809], [6.945, 2.267, 6.176], [7.165, 7.589, 4.033], [7.98, 1.902, 2.062], [2.935, 4.141, 4.247], [5.551, 9.127, 2.433], [2.579, 1.498, 4.754], [0.664, 6.813, 8.047], [5.538, 6.13, 0.108], [2.005, 0.955, 7.513], [2.532, 10.021, 1.734], [3.728, 4.231, 1.016], [2.263, 5.645, 9.844], [1.62, 6.431, 4.481], [7.138, 5.276, 4.957], [4.578, 3.567, 8.813], [8.764, 9.705, 2.302], [5.522, 3.532, 3.475], [8.014, 6.858, 8.151], [8.205, 5.696, 10.26], [7.406, 0.039, 4.272], [9.348, 6.711, 3.138], [0.068, 5.257, 1.389], [2.095, 8.781, 9.383], [7.054, 9.9, 7.063], [1.255, 3.047, 1.228], [4.173, 6.178, 5.316], [3.803, 8.011, 0.697], [5.775, 2.489, 0.555], [9.639, 5.279, 5.652], [9.707, 4.672, 8.043], [7.261, 3.889, 7.956], [4.261, 9.162, 7.546], [3.289, 8.987, 4.578], [0.167, 0.77, 0.001], [2.963, 1.299, 10.001], [2.024, 4.897, 6.775], [2.349, 6.152, 2.166], [4.997, 0.067, 10.076], [9.614, 9.264, 8.261], [5.31, 1.355, 7.994], [1.605, 8.869, 6.454], [6.201, 8.271, 8.909], [8.727, 3.051, 0.016], [3.992, 1.876, 2.729], [4.894, 0.828, 5.088], [7.585, 0.604, 9.554], [0.088, 1.259, 3.212], [0.558, 2.942, 5.844], [4.923, 6.472, 3.038], [7.952, 4.606, 2.383], [4.269, 6.03, 8.029], [0.84, 8.609, 3.472], [0.678, 7.824, 1.086], [9.494, 1.829, 7.671], [0.58, 3.889, 3.614], [8.979, 7.634, 6.006], [6.121, 7.475, 6.337], [8.474, 2.785, 4.298], [7.253, 7.53, 1.344]], "Zr": [[4.018, 10.214, 3.14], [0.446, 9.736, 1.803], [9.612, 3.363, 2.074], [3.241, 0.027, 6.331], [8.667, 3.324, 6.385]]}}, "structure_relaxed_by_dft": {"cubic_cell_side_angstrom": 10.28, "positions_angstrom": {"Al": [[3.354, 9.757, 0.046], [2.206, 7.363, 0.284], [5.739, 2.995, 7.414], [7.614, 8.211, 7.032], [8.403, 4.343, 9.199], [5.286, 7.361, 1.522], [1.093, 4.77, 5.149], [1.148, 2.325, 4.207], [0.771, 6.931, 2.739], [5.812, 6.641, 4.734], [0.917, 8.575, 8.069], [8.594, 6.075, 1.623], [8.579, 0.977, 3.402], [1.9, 4.689, 1.187], [7.159, 3.932, 3.788], [8.508, 6.537, 4.663], [9.232, 0.531, 8.888], [7.072, 6.95, 9.756], [3.358, 5.797, 3.705], [5.005, 7.599, 7.689], [7.296, 8.845, 2.844], [4.575, 1.854, 9.565], [4.091, 2.702, 4.516], [6.081, 10.086, 8.66], [3.764, 5.029, 6.59], [4.27, 5.083, 9.69], [9.441, 6.347, 7.223], [6.566, 0.618, 5.68], [1.434, 2.045, 10.109], [1.759, 8.188, 4.904], [1.224, 5.083, 8.386], [4.804, 3.156, 1.881], [7.414, 1.897, 0.435], [0.939, 2.274, 7.398]], "O": [[4.555, 3.492, 6.162], [1.36, 3.266, 8.809], [6.931, 2.273, 6.16], [7.164, 7.572, 4.021], [7.978, 1.881, 2.054], [2.914, 4.123, 4.232], [5.558, 9.117, 2.429], [2.579, 1.499, 4.759], [0.664, 6.809, 8.044], [5.524, 6.136, 0.111], [2.001, 0.966, 7.513], [2.531, 10.021, 1.736], [3.716, 4.236, 1.02], [2.261, 5.647, 9.843], [1.624, 6.444, 4.489], [7.136, 5.266, 4.951], [4.574, 3.567, 8.81], [8.773, 9.689, 2.298], [5.516, 3.526, 3.475], [8.011, 6.848, 8.149], [8.173, 5.67, 10.252], [7.415, 0.028, 4.269], [9.367, 6.68, 3.132], [0.046, 5.204, 1.316], [2.082, 8.776, 9.405], [7.044, 9.892, 7.048], [1.273, 3.02, 1.244], [4.166, 6.153, 5.311], [3.794, 8.007, 0.717], [5.765, 2.485, 0.563], [9.629, 5.285, 5.645], [9.699, 4.668, 8.033], [7.252, 3.888, 7.938], [4.265, 9.164, 7.565], [3.309, 8.99, 4.594], [0.166, 0.777, 10.272], [2.966, 1.295, 9.997], [2.013, 4.887, 6.77], [2.321, 6.146, 2.175], [5.0, 0.064, 10.073], [9.617, 9.264, 8.259], [5.304, 1.356, 7.988], [1.632, 8.862, 6.478], [6.209, 8.265, 8.894], [8.715, 3.028, 10.276], [3.986, 1.873, 2.728], [4.898, 0.836, 5.076], [7.578, 0.602, 9.534], [0.098, 1.274, 3.2], [0.559, 2.95, 5.823], [4.91, 6.468, 3.039], [7.954, 4.599, 2.384], [4.256, 6.026, 8.028], [0.86, 8.637, 3.49], [0.668, 7.82, 1.109], [9.49, 1.832, 7.651], [0.558, 3.918, 3.6], [8.963, 7.631, 6.002], [6.108, 7.462, 6.334], [8.469, 2.775, 4.29], [7.263, 7.523, 1.34]], "Zr": [[4.023, 10.206, 3.139], [0.449, 9.757, 1.78], [9.604, 3.344, 2.056], [3.253, 0.044, 6.345], [8.662, 3.324, 6.372]]}}, "run_times": ["melt and quench on the learned potential PET-MAD-S 1.6 (with VASP's single points, to correct its pressure), 6 runs (97 to 100 atoms): 5,887 to 7,781 s each on 4 vCPUs (AMD EPYC).", "r²SCAN+rVV10 relaxation in VASP, 6 runs (97 to 100 atoms): 169 to 332 s each on 16 vCPUs (AMD EPYC, Intel Xeon).", "r²SCAN response to a field in VASP, 4 runs (97 to 100 atoms): 637 to 1,024 s each on 16 vCPUs (AMD EPYC, Intel Xeon).", "r²SCAN+rVV10 force constants in VASP, 4 runs (97 to 100 atoms): 427 to 830 s each on 16 vCPUs (AMD EPYC).", "r²SCAN+rVV10 elastic constants in VASP, 6 runs (97 to 100 atoms): 725 to 1,047 s each on 16 vCPUs (AMD EPYC, Intel Xeon).", "HSE06 levels in VASP, 4 runs (97 to 100 atoms): 125 to 184 s each on 16 vCPUs (AMD EPYC, Intel Xeon).", "r²SCAN optical spectrum in VASP, 4 runs (97 to 100 atoms): 295 to 479 s each on 16 vCPUs (AMD EPYC, Intel Xeon)."]}